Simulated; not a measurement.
{"formula": "MnSiO3", "space_group": "C2/c", "property": "the elastic constants, and the bulk, shear and Young's moduli", "method": {"name": "small strains, starting from the crystal as relaxed in optB88-vdW", "program": "VASP 6.6.1", "run_in": "optB88-vdW", "as_run": ["VASP strained the relaxed crystal, in optB88-vdW."], "by_quantity": ["bulk modulus: optB88-vdW, Hill's mean"], "in_general": "The cell is strained slightly along each independent direction, its atoms are relaxed, and the elastic constants are read from the stresses, in the ground state's own method and magnetic order. The moduli are Hill's means for a dense polycrystal at 0 K. They say how a perfect crystal gives at first, and nothing of when it yields or breaks. Our DFT code, VASP or ABINIT gives the forces and stresses, and our own scripts fit the constants to them. Outside our DFT code they also relax the atoms, and they correct VASP's stress for its cutoff."}, "notes": ["VASP strained the relaxed crystal, in optB88-vdW."], "structure": {"cell": {"a": 9.93, "b": 9.39, "c": 5.333, "beta": 109.48}, "sites": [["Mn", "4e", 0, 0.1104, 0.25], ["Mn", "4e", 0, 0.7564, 0.25], ["Si", "8f", 0.1993, 0.4167, 0.2359], ["O", "8f", 0.1252, 0.0844, 0.6551], ["O", "8f", 0.1251, 0.2638, 0.1317], ["O", "8f", 0.1451, 0.4718, 0.4807]], "relaxed_in": "optB88-vdW", "starting_structure": "a measured one from the Crystallography Open Database"}, "values": {"bulk_modulus_in_GPa": 85, "shear_modulus_in_GPa": 41, "Young's_modulus_in_GPa": 106}, "notes_on_the_results": {"notes": ["Elastic constants in GPa (atoms relaxed under strains of about 1%, x along a and y in the plane of a and b): C₁₁ = 129, C₁₂ = 55.0, C₁₃ = 58.8, C₂₂ = 114, C₂₃ = 82.9, C₃₃ = 237, C₄₄ = 53.5, C₅₅ = 31.7, C₆₆ = 40.3, C₁₅ = 21.0, C₂₅ = 20.6, C₃₅ = 26.0, C₄₆ = 4.2.", "A polycrystal, by Hill's mean: bulk modulus 84.7 GPa, shear modulus 40.9 GPa, Young's modulus 106 GPa, Poisson's ratio 0.29."]}, "run_times": {"this_calculation": ["The learned potential PET-OMat, finite-difference Hessian to precondition DFT's relaxation, 9 runs (40 atoms): 21 to 32 s each on 4 vCPUs (AMD EPYC), summing to 4.0 min.", "VASP, optB88-vdW relaxation in a fixed cell for the elastic constants, 9 runs (40 atoms, 45 k-points, spin-polarised): from 16 min (3 steps) to 69 min (9 steps) on 32 vCPUs, summing to 5.5 h.", "Together these used 178 vCPU-hours."]}}